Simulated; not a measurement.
{"formula": "LaCuO3", "space_group": "Pnma", "property": "band gap", "method": {"name": "HSE06, without phonons or spin–orbit coupling", "program": "dft", "known_error": "In our tests on nine magnetic oxides of copper, HSE06's gap was always wider than the measured one, by 1.4 eV on average."}, "notes": ["HSE06 can hold up moments and open a false gap in a compound of more than divalent copper that is really a metal.", "Coordinates of k are in the reciprocal axes of the conventional cell.", "The remaining notes are on the crystal's structure and ground state.", "The measured crystal that matches it was made under high pressure, and may be only metastable at normal pressure.", "r²SCAN can choose the wrong magnetic order, or give one to a crystal that really has none."], "values": {"band_gap_eV": 1.68, "gap_type": "indirect", "valence_top_at": "zone-boundary point k = (0, 0.5, 0.5)", "conduction_bottom_at": "Γ", "least_direct_gap_eV": 2.21, "least_direct_gap_at": "Γ", "sizes_of_the_largest_moments_within_atomic_spheres_μB": {"Cu": 0.99}}, "structure": {"cell": {"a": 5.426, "b": 7.676, "c": 5.514}, "sites": [["La", "4c", 0.0045, 0.25, 0.4967], ["Cu", "4a", 0, 0, 0], ["O", "4c", 0.4988, 0.25, 0.5623], ["O", "8d", 0.2451, 0.5335, 0.7452]], "relaxed_in": "r²SCAN", "starting_structure": "a calculated one from the Alexandria database"}, "ground_state": {"method": "r²SCAN", "program": "dft", "energy_above_hull_meV_per_atom": 0, "band_gap_eV": 0.35, "magnetic_order": "antiferromagnetic"}, "run_times": {"this_property": ["HSE06 single point with band energies (20 atoms, 32 k-points, bands at 4 k-points, spin-polarised): 70 s on 16 vCPUs (AMD EPYC)."]}}